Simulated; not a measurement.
{"formula": "Y2GeTaN5", "space_group": "Cmc2_1", "property": "orbital make-up of the electronic states", "method": {"name": "r²SCAN, with Löwdin's projections of the states", "program": "our DFT code", "known_error": "In our tests on 61 crystals, our DFT code and VASP agreed within 0.05 eV on a centre and 1 point on a share nine times in ten, but another choice of orbitals often changes a share by 10 to 60% of itself, and typically moves a centre by 0.1 eV, or by 0.3 for an early metal's d and 0.7 for a metal's p."}, "notes": ["Our DFT code projects the states on free atoms' orbitals, made orthogonal by Löwdin's method, and our own script averages over energy, so counts and shares are approximate.", "A shell's centre is the mean energy of the middle 80% of its filled states, over all its element's atoms, and its marks are the means around their 10% and 90% points. Its count includes its share of the bonds, so a formally empty shell has one too.", "What a shell has below the lowest energy that is counted, as in the 2s bands of N, O and F, is left out, so its count can be short.", "Energies are from the valence-band top, and states are counted down to −12 eV, or −17 for Ge 4s. A shell may have gaps between its marks, so its centre is a mean and needn't be a level. Weight in a distant band can pull a mark far out, and the centre too.", "The shares of the highest filled and the lowest empty state are means over any states that are degenerate with them. Those within 0.3 eV can differ, since a flatter band nearby can outweigh that state.", "The rest of the states lies in shells that aren't named, such as most elements' outer s, or in no orbital, as between the atoms. Most metals' empty p shells aren't projected on, so their neighbours' counts and shares take in part of that weight.", "The d shell of Y is wide enough to take in part of the neighbours' states, so its weight in the filled states can be too high.", "These states are calculated without spin–orbit coupling, which would split Ta 5d."], "structure": {"cell": {"a": 3.16, "b": 13.604, "c": 10.119}, "sites": [["Y", "4a", 0, 0.1177, 0], ["Y", "4a", 0, 0.1297, 0.4322], ["Ge", "4a", 0, 0.4918, 0.2387], ["Ta", "4a", 0, 0.2249, 0.7072], ["N", "4a", 0, 0.0587, 0.6672], ["N", "4a", 0, 0.2854, 0.0694], ["N", "4a", 0, 0.2959, 0.342], ["N", "4a", 0, 0.3705, 0.7017], ["N", "4a", 0, 0.4998, 0.4209]], "relaxed_in": "r²SCAN", "starting_structure": "a calculated one from the Alexandria database"}, "values": {"filled_shells": {"Y 4d": {"electrons_per_atom": 1.4, "centre_eV": -2.81, "lower_mark_eV": -5.1, "upper_mark_eV": -1.1}, "Ge 4s": {"electrons_per_atom": 0.9, "centre_eV": -10.85, "lower_mark_eV": -16.6, "upper_mark_eV": -5.4}, "Ge 4p": {"electrons_per_atom": 1.2, "centre_eV": -4.54, "lower_mark_eV": -6.4, "upper_mark_eV": -2.4}, "Ta 5d": {"electrons_per_atom": 2.7, "centre_eV": -3.72, "lower_mark_eV": -5.4, "upper_mark_eV": -1.8}, "N 2p": {"electrons_per_atom": 4.2, "centre_eV": -2.75, "lower_mark_eV": -5.4, "upper_mark_eV": -0.9}}, "shares_within_0.3_eV_of_the_valence_band_top_percent": {"N 2p": 88, "Y 4d": 6, "Ta 5d": 2, "the rest": 3}, "shares_within_0.3_eV_of_the_conduction_band_bottom_percent": {"Y 4d": 38, "Ta 5d": 33, "N 2p": 22, "the rest": 6}, "shares_of_the_highest_filled_state_percent": {"N 2p": 91, "Y 4d": 5, "Ta 5d": 1, "the rest": 2}, "shares_of_the_lowest_empty_state_percent": {"Y 4d": 41, "Ta 5d": 32, "N 2p": 20, "the rest": 7}}, "ground_state": {"method": "r²SCAN", "program": "our DFT code", "energy_above_hull_meV_per_atom": 0, "magnetic_order": "none"}, "notes_on_the_results": {"notes": ["The remaining notes are on the crystal's structure and ground state.", "At its size, the gap in r²SCAN is typically 20 to 40% too narrow, by our tests, and can be under half the real one."]}, "run_times": {"this_property": ["Our DFT code, r²SCAN single point with density of states (18 atoms, 300 k-points, 1,944-point k-mesh for the density of states): 90 s on 16 vCPUs (AMD EPYC)."]}}